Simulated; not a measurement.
{"formula": "BaSnO3", "space_group": "Pm-3m", "property": "electronic permittivity and Born charges", "method": {"name": "HSE06 perturbation theory, with the ions held, on the structure from r²SCAN", "program": "dft", "known_error": "In our tests of HSE06 on 19 crystals without moments, the electronic permittivity was typically 2% from the measured one, and at worst 35% too low."}, "notes": ["The indices and the reflectance, at normal incidence, hold well below the gap and above the vibrations, and the polarisability is by Clausius and Mossotti's relation.", "Tensors have x along a and y in the plane of a and b, and a Born tensor is that of the atom at its site's listed position, with a row for each direction of the field.", "The structure's stability wasn't tested in HSE06.", "The values leave out spin–orbit coupling.", "The remaining notes are on the crystal's structure and ground state.", "The gap of an oxide of Zn, Cd, In or tetravalent Sn in r²SCAN is often half the real one."], "structure": {"cell": {"a": 4.131}, "sites": [["Ba", "1a", 0, 0, 0], ["Sn", "1b", 0.5, 0.5, 0.5], ["O", "3c", 0, 0.5, 0.5]], "relaxed_in": "r²SCAN", "starting_structure": "a calculated one from the Open Quantum Materials Database"}, "values": {"electronic_permittivity": 4.12, "refractive_index": 2.03, "principal_refractive_indices": [2.029, 2.029, 2.029], "birefringence": 0.0, "reflectance_below_the_gap": 0.115, "electronic_polarisability_Å3_per_formula_unit": 8.58, "electronic_permittivity_tensor": [[4.12, 0, 0], [0, 4.12, 0], [0, 0, 4.12]], "born_charges_e": [{"site": "Ba", "mean": 2.75}, {"site": "Sn", "mean": 4.49}, {"site": "O", "mean": -2.41, "tensor": [[-3.36, 0, 0], [0, -1.94, 0], [0, 0, -1.94]]}]}, "measured": ["The measured electronic permittivity is about 4.3, for light of 0.75 eV, at room temperature, by spectroscopic ellipsometry, on a single crystal (Luo et al., arXiv:1204.4657, 2012).", "Measured: electronic permittivity 3.39 (single crystal, 298 K, melt-grown, ellipsometry).", "Measured: electronic permittivity 4.3 (cubic perovskite, single crystal, 300 K, spectroscopic ellipsometry).", "Measured: electronic permittivity 3.3 (cubic perovskite, single crystal).", "Measured: refractive index 2.07.", "Measured: refractive index 1.94 (single crystal, at 1000 nm, melt-grown).", "Measured: refractive index 1.92 (cubic perovskite, single crystal, at 1800 nm)."], "ground_state": {"method": "r²SCAN", "program": "dft", "energy_above_hull_meV_per_atom": 0, "magnetic_order": "none"}, "notes_on_the_results": {"notes": ["The remaining notes are on the crystal's structure and ground state.", "The crystal's relaxation began in space group I4/mcm with 10 atoms in the primitive cell, and ended within 0.03 Å of the higher symmetry of space group Pm-3m."]}, "run_times": {"this_property": ["HSE06 single point (5 atoms, 54 k-points): 4 s on 16 vCPUs (AMD EPYC).", "HSE06 DFPT permittivity and Born charges with their ground state (5 atoms, 54 k-points, 96-point k-mesh for the field's response in a reduced basis, 768-point k-mesh for the sum of the electric susceptibility, 3×3×3 k-mesh for the exact exchange in that response): 1.9 min on 16 vCPUs (AMD EPYC).", "Together these used 32 vCPU-minutes."]}}